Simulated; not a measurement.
{"formula": "NaZnHP2O7", "space_group": "P-1", "property": "orbital make-up of the electronic states", "method": {"name": "r²SCAN, with Löwdin's projections of the states", "program": "our DFT code", "known_error": "In our tests on 61 crystals, our DFT code and VASP agreed within 0.05 eV on a centre and 1 point on a share nine times in ten, but another choice of orbitals often changes a share by 10 to 60% of itself, and typically moves a centre by 0.1 eV, or by 0.3 for an early metal's d and 0.7 for a metal's p."}, "notes": ["Our DFT code projects the states on free atoms' orbitals, made orthogonal by Löwdin's method, and our own script averages over energy, so counts and shares are approximate.", "A shell's centre is the mean energy of the middle 80% of its filled states, over all its element's atoms, and its marks are the means around their 10% and 90% points. Its count includes its share of the bonds, so a formally empty shell has one too.", "What a shell has below the lowest energy that is counted, as in the 2s bands of N, O and F, is left out, so its count can be short.", "In our tests against measurement (in arXiv:1505.05245 and arXiv:2007.11150), r²SCAN put the d states of Zn and Cd 1.6 to 3.2 eV too high.", "Energies are from the valence-band top, and states are counted down to −12 eV, or −17 for Zn 3d. A shell may have gaps between its marks, so its centre is a mean and needn't be a level. Weight in a distant band can pull a mark far out, and the centre too.", "The shares of the highest filled and the lowest empty state are means over any states that are degenerate with them. Those within 0.3 eV can differ, since a flatter band nearby can outweigh that state.", "The remaining notes are on the crystal's structure and ground state.", "The gap in r²SCAN is typically 20 to 30% too narrow, by our tests."], "caution": "Some of these results are doubtful; see the notes after them.", "structure": {"cell": {"a": 6.523, "b": 6.484, "c": 6.687, "alpha": 83.99, "beta": 66.47, "gamma": 87.5}, "sites": [["Na", "2i", 0.1885, 0.3411, 0.261], ["Zn", "2i", 0.2177, 0.8527, 0.8768], ["H", "2i", 0.0773, 0.7145, 0.2973], ["P", "2i", 0.2384, 0.3588, 0.7804], ["P", "2i", 0.3353, 0.8785, 0.3647], ["O", "2i", 0.1171, 0.4098, 0.6291], ["O", "2i", 0.1352, 0.1698, 0.9459], ["O", "2i", 0.1626, 0.8825, 0.5948], ["O", "2i", 0.2292, 0.7944, 0.2162], ["O", "2i", 0.2648, 0.5372, 0.8968], ["O", "2i", 0.452, 0.0794, 0.2522], ["O", "2i", 0.4851, 0.2906, 0.6223]], "relaxed_in": "r²SCAN", "starting_structure": "a calculated one from the Materials Project"}, "values": {"filled_shells": {"Zn 3d": {"electrons_per_atom": 10.0, "centre_eV": -3.52, "lower_mark_eV": -5.0, "upper_mark_eV": -1.6}, "H 1s": {"electrons_per_atom": 0.4, "centre_eV": -7.74, "lower_mark_eV": -9.7, "upper_mark_eV": -4.3}, "P 3p": {"electrons_per_atom": 1.1, "centre_eV": -5.34, "lower_mark_eV": -9.2, "upper_mark_eV": -2.2}, "O 2p": {"electrons_per_atom": 5.1, "centre_eV": -2.91, "lower_mark_eV": -7.0, "upper_mark_eV": -0.5}}, "shares_within_0.3_eV_of_the_valence_band_top_percent": {"O 2p": 87, "Zn 3d": 11, "the rest": 2}, "shares_within_0.3_eV_of_the_conduction_band_bottom_percent": {"O 2p": 4, "P 3p": 1, "H 1s": 1, "the rest": 94}, "shares_of_the_highest_filled_state_percent": {"O 2p": 85, "Zn 3d": 13, "the rest": 2}, "shares_of_the_lowest_empty_state_percent": {"O 2p": 2, "H 1s": 1, "P 3p": 1, "the rest": 96}}, "ground_state": {"method": "r²SCAN", "program": "our DFT code", "energy_above_hull_meV_per_atom": 0, "magnetic_order": "none"}, "notes_on_the_results": {"notes": ["The rest of the states lies in shells that aren't named, such as most elements' outer s, or in no orbital, as between the atoms. At the conduction-band bottom it is so large that the named shells are a poor description. Most metals' empty p shells aren't projected on, so their neighbours' counts and shares take in part of that weight."]}, "run_times": {"this_property": ["Our DFT code, r²SCAN single point with density of states (24 atoms, 80 k-points, 810-point k-mesh for the density of states): 73 s on 16 vCPUs (AMD EPYC)."]}}